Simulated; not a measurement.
{"formula": "NaSi2N3", "space_group": "Cmc2_1", "property": "refractive index and optical absorption", "method": {"name": "r²SCAN by independent particles, moved to HSE06's gap, without excitons, local fields, phonons or spin–orbit coupling", "program": "dft", "known_error": "In our tests on 54 crystals with direct gaps over 1.2 eV, it missed the refractive index measured below the gap by 3% on average, while Abbe numbers were about a quarter too high, and absorption near the edge was often only half the measured."}, "notes": ["The remaining notes are on the crystal's structure and ground state.", "The gap in r²SCAN is typically 20 to 30% too narrow, by our tests."], "values": {"refractive_index_at_long_wavelengths": 1.93, "electronic_permittivity": 3.72, "refractive_index_at_589_nm": 1.96, "refractive_index_at_589_nm_by_polarisation": {"along a": 1.99, "along b": 1.93, "along c": 1.95}, "birefringence_at_long_wavelengths": 0.052, "birefringence_at_589_nm": 0.058, "abbe_number": 48, "onset_of_direct_absorption_at_1_per_μm_eV": 6.54, "onset_above_band_gap_eV": 0.78, "onset_of_direct_absorption_at_10_per_μm_eV": 6.9, "direct_absorption_at_589_nm_per_μm": 0, "efficiency_of_an_ideal_solar_cell_0.5_μm_thick_by_direct_absorption_percent": 0.0}, "structure": {"cell": {"a": 9.453, "b": 5.489, "c": 4.875}, "sites": [["Na", "4a", 0, 0.1638, 0], ["Si", "8b", 0.1708, 0.3462, 0.4728], ["N", "4a", 0, 0.2735, 0.5152], ["N", "8b", 0.2192, 0.3747, 0.1253]], "relaxed_in": "r²SCAN", "starting_structure": "a calculated one from the Materials Project"}, "ground_state": {"method": "r²SCAN", "program": "dft", "energy_above_hull_meV_per_atom": 0, "magnetic_order": "none"}, "notes_on_the_results": {"notes": ["Every transition is moved up by 0.83 eV, which makes the least direct gap 5.83 eV, as in HSE06. The band gap in HSE06 is 5.76 eV, and without phonons nothing is absorbed between the two.", "The transition across r²SCAN's least direct gap, at Γ, is weak: its Kane energy 2|p|²/m is 0.09 eV, as a mean over polarisations (0.00 along a, 0.00 along b and 0.27 along c). The first transition at that point whose mean Kane energy is 1 eV or more lies 0.64 eV higher.", "Direct absorption that is under 1 per μm, but can still matter in a thick piece, begins at the least direct gap of 5.83 eV.", "Some polarisation reaches 1 per μm at 6.49 eV, and at 6.65 eV all of them do, a spread of 0.16 eV. By axis, it is first reached at 6.56 eV along a, 6.49 eV along b and 6.65 eV along c.", "Up to 13 eV, the mean ε₂, smoothed, has peaks of 5.4 at 8.0 eV, 5.1 at 10.2 eV and 5.6 at 11.4 eV.", "The onsets share the error of HSE06's gap. In our tests on crystals other than halides to which it gave 4 to 6 eV, HSE06 missed 14 measured band gaps by 0.4 eV on average, nearly always too narrow, and 28 edges of absorption by as much, either way."]}, "run_times": {"this_property": ["HSE06 single point with band energies (12 atoms, 48 k-points, bands at 1 k-point): 13 s on 16 vCPUs (AMD EPYC).", "r²SCAN single point with independent-particle optics, 2 runs (12 atoms, 120 k-points): 8 s (1 k-point for the optics, 21 empty bands) and 2.2 min (31 empty bands) on 4 vCPUs (AMD EPYC).", "Together these used 13 vCPU-minutes."]}}